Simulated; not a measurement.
{"formula": "Cu2NbGe", "space_group": "P4/mmm", "property": "optical response and colour of a metal", "method": {"name": "r²SCAN", "program": "dft", "known_error": "In our tests on 21 metals, its reflectance near 633 nm missed the measured one by 4 percentage points in the median, but by 19 to 28 in copper, TiN and AuAl₂, and in an earlier test by 38 in VN."}, "notes": ["The spectrum is that of independent particles, without local fields or spin–orbit coupling. The free electrons' damping isn't calculated, but taken as 0.1 eV. The transitions between bands are smeared by 0.1 eV, and their lifetimes, which would smooth peaks and dips, are left out.", "A reflectance is a flat surface's at normal incidence, and the colour is that of its mirror reflection in daylight. They and ε are means over polarisations. The film is free-standing and has that mean ε, and the sunlight is AM1.5G. The sphere is far smaller than the wavelength, and a value for a range is a mean over photon energy.", "r²SCAN puts the filled d bands of Cu too high, so any transitions from them begin too low, in a true metal by some tenths of an eV.", "The lowest plasmon is taken as the first energy at which ε₁ rises through zero with an ε₂ under 2, or under 5 if that zero is sharp. The strongest peak of energy loss can lie far higher. Over 8 eV ε₁ often grazes zero, so the plasmon can be many eV wide, and another zero could have counted. Its energy hasn't been tested against measurement."], "values": {"unscreened_plasma_energy_of_free_electrons_eV": 4.45, "least_unscreened_plasma_energy_over_polarisations_eV": 3.6, "polarisation_of_plasmon_and_onset": "across c", "lowest_plasmon_eV": 16.9, "interband_onset_eV": null, "reflectance_percent": {"450 nm": 46, "550 nm": 45, "633 nm": 46, "650 nm": 46}, "permittivity_at_633_nm": {"ε1": 9.0, "ε2": 17}, "interband_ε2": {"0.5 eV": 18, "0.75 eV": 18, "1 eV": 23, "1.25 eV": 17, "1.5 eV": 14, "2 eV": 17, "3 eV": 19, "5 eV": 12}, "colour_CIELAB": {"L*": 73, "a*": 0, "b*": 0, "C*": 1}, "sunlight_absorbed_by_an_opaque_piece_percent": 50, "daylight_through_a_10_nm_film_percent": 26, "width_of_hyperbolic_range_eV": 0.0, "absorption_of_a_small_sphere_in_water_um2_per_um3": {"400 to 700 nm": 10, "700 to 1350 nm": 6.3}, "mean_interband_ε2_from_800_to_2500_nm": 18}, "structure": {"cell": {"a": 3.743, "c": 4.012}, "sites": [["Cu", "2e", 0, 0.5, 0.5], ["Nb", "1a", 0, 0, 0], ["Ge", "1c", 0.5, 0.5, 0]], "relaxed_in": "r²SCAN", "starting_structure": "a calculated one from the Alexandria database"}, "ground_state": {"method": "r²SCAN", "program": "dft", "energy_above_hull_meV_per_atom": 124, "magnetic_order": "none"}, "notes_on_the_results": {"notes": ["The free electrons' plasma energy is 4.45 eV (4.8 across c and 3.6 along c). The plasmon is given for light polarised across c, where the crystal conducts best. That polarisation's ε₁ first rises through zero at 1.31 eV, but with an ε₂ of 17 that is too damped to count as a plasmon. The lowest zero that is sharp, or has little loss, is the plasmon at 16.90 eV.", "Up to 8 eV, the mean ε₂ of the transitions between bands has local peaks of 23 at 1.0 eV and 20 at 3.1 eV. For light polarised across c, the ε₂ of the transitions between bands is already over 1 at 0.3 eV, the lowest energy that is looked at, so no onset is given. A clear window, in which it stays under 1 just above the plasmon, is looked for only where the plasmon lies under 5 eV.", "At 633 nm, depending on the polarisation, it reflects 47% across c and 44% along c, a contrast of 4 points by the unrounded values.", "The absorption of a small sphere of it in water has no strong, clear peak between 0.5 and 5 eV, but rises to 43 μm² per μm³ by 5 eV. The sphere's plasmon needs ε₁ near −3.5 and a small ε₂.", "From 0.68 eV to 1.30 eV, ε₁ is negative for one polarisation and positive for another, and that is the widest of several such stretches. But to count as hyperbolic it has to be larger in size than ε₂ in both, and no such range is 0.05 eV wide. Within that stretch it comes nearest at 0.81 eV, where ε is −8.7 + 24i across c and 6.6 + 19i along c."]}, "run_times": {"this_property": ["r²SCAN single point with independent-particle optics (4 atoms, 1,008 k-points, 252-point k-mesh for the optics, 58 bands, k·p interpolation between the k-points): 40 s on 4 vCPUs (Intel Xeon)."]}}